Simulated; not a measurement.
{"guest": "Mg", "face": "Nb(110)", "about": "Mg in place of Nb, from the face inwards. That bears on whether it gathers at the face of a growing film of Nb, or is buried in it.", "method": "Plane-wave PAW DFT in VASP 6.6.1, with its usual datasets at 450 eV. rev-vdW-DF2 made the structures, from the proposals of the learned potential PET-MAD. RPBE, BEEF-vdW and r²SCAN+rVV10 are single points on those, with all lengths scaled to each one's own lattice. The face is an ideal one, in a small cell with no other defect, and energies are electronic unless they say otherwise. The slab is Nb48, 11.6 Å thick with its lowest 16 atoms held, in a cell of 0.61 nm² by 25.1 Å. Its k-mesh is 3×3 for structures and 4×4 shifted for energies, which are extrapolated from a Gaussian smearing of 0.2 eV, and have a dipole correction. The slab's runs have no spin, and each state was tested for a magnet from one start in rev-vdW-DF2. Against rev-vdW-DF2's, lengths are +1.2% in RPBE, +0.8% in BEEF-vdW, +0.1% in r²SCAN+rVV10. The guest is counted from solid Mg, and the atom that it replaces from solid Nb.", "search": "One Nb atom was replaced in each of 3 of its planes. At each site, PET-MAD relaxed 32 starts up to 1.5 Å off the site, and DFT the lowest one or two that stayed within 2.4 Å of it and left the other atoms on theirs. Any structure in which whole planes of the film had slid was set aside, even if lower, since these values are for the unfaulted film. The guest may be lower between the atoms, on top of the face, or where a neighbour has filled the site, none of which is sought here, and nor is any barrier.", "known_errors": ["Our check against measurements, mostly quoted ones, had only lone atoms in pure metals, with no halogen and only two on a lattice site. It added the interstitials' zero-point energies. For the deepest H's energy against the enthalpy of solution in the bulk, in 14 cases (H), rev-vdW-DF2 was off by a mean 0.11 eV (24% of their mean size), and by 21% in the changes between them, which met our mark. The first figure is 42% in RPBE, 52% in BEEF-vdW and 23% in r²SCAN+rVV10. For the face's state against the deepest, beside the enthalpy of segregation, in 15 cases (C, S, Si and H), rev-vdW-DF2 was off by a mean 0.29 eV (23% of their mean size), and by 56% in the changes between them, which missed our mark. The first figure is 25% in RPBE, 25% in BEEF-vdW and 30% in r²SCAN+rVV10. Those on a lattice site were off by 0.70 eV (50%) and 0.75 eV (79%), against measurements that we had marked beforehand as weak.", "In random samples, the differences between a case's states and tops moved by a mean 0.01 eV (1% of their mean size) and at most 0.10 eV, in 174 cases, with two more k-points each way in rev-vdW-DF2. Lone atoms' formation energies then moved by a mean 0.01 eV (1% of their mean size) and at most 0.14 eV, in 171 cases. The Bader charges' grid wasn't tested.", "Our DFT code, a second code with its own datasets, differed on the energies between states and tops by a mean 0.02 eV (1% of their mean size) and at most 0.14 eV, in 122 cases, and in r²SCAN+rVV10 by a mean 0.02 eV (1% of their mean size) and at most 0.15 eV, in 122 cases. It didn't repeat the formation energies.", "On lattice sites, a larger slab moved those differences in rev-vdW-DF2 by a mean 0.11 eV (13% of their mean size) and at most 0.53 eV, in 18 cases, and the formation energies by a mean 0.09 eV (5% of their mean size) and at most 0.59 eV, in 20 cases.", "Between the atoms, a larger slab moved those differences in rev-vdW-DF2 by a mean 0.08 eV (4% of their mean size) and at most 0.37 eV, in 9 cases, and the formation energies by a mean 0.05 eV (4% of their mean size) and at most 0.20 eV, in 9 cases.", "With three times the starts, on the same potential, 1 of 119 states and 1 of 15 tops were new or over 0.05 eV lower."], "sites": [{"site_under_the_outermost_atoms_Å": 0.0, "the_guest_lies": "in the site", "formation_energy_eV": {"rev-vdW-DF2": -0.18, "RPBE": -0.15, "BEEF-vdW": -0.15, "r²SCAN+rVV10": -0.19, "range": "0.04 eV, 24% of their mean size", "signs": "agree"}, "energy_over_that_at_4.6_Å_eV": {"rev-vdW-DF2": -1.01, "RPBE": -0.93, "BEEF-vdW": -0.96, "r²SCAN+rVV10": -1.03, "range": "0.10 eV, 10% of their mean size", "signs": "agree"}, "in_rev-vdW-DF2": {"move_off_the_site_Å": 0.41, "height_over_the_clean_face's_outermost_atoms_Å": 0.41, "nearest_neighbours_Å": {"Nb": [3.02, 3.02, 3.02, 3.02, 3.08, 3.08, 3.27, 3.27, 3.52, 3.52]}, "bader_charge_e": 1.13, "largest_move_of_a_film_atom_Å": 0.16, "it_and_its_neighbours_Å": "Mg 0.00 0.00 0.41; Nb -2.81 -1.01 -0.05; Nb 0.02 2.99 -0.05; Nb -0.02 -2.99 -0.05; Nb 2.81 1.01 -0.05; Nb 1.34 -0.95 -2.20; Nb -1.34 0.95 -2.20; Nb -2.65 1.87 -0.01; Nb 2.65 -1.87 -0.01; Nb 1.36 1.92 -2.22; Nb -1.36 -1.92 -2.22"}}, {"site_under_the_outermost_atoms_Å": 2.2, "the_guest_lies": "in the site", "formation_energy_eV": {"rev-vdW-DF2": 1.1, "RPBE": 1.07, "BEEF-vdW": 1.08, "r²SCAN+rVV10": 1.1, "range": "0.03 eV, 3% of their mean size", "signs": "agree"}, "energy_over_that_at_4.6_Å_eV": {"rev-vdW-DF2": 0.27, "RPBE": 0.29, "BEEF-vdW": 0.28, "r²SCAN+rVV10": 0.27, "range": "0.02 eV, 7% of their mean size", "signs": "agree"}, "in_rev-vdW-DF2": {"move_off_the_site_Å": 0.01, "height_over_the_clean_face's_outermost_atoms_Å": -2.25, "nearest_neighbours_Å": {"Nb": [2.87, 2.87, 2.87, 2.87, 2.88, 2.88, 2.91, 2.91, 3.18, 3.18, 3.24, 3.24, 3.25, 3.25]}, "bader_charge_e": 1.43, "largest_move_of_a_film_atom_Å": 0.1, "it_and_its_neighbours_Å": "Mg 0.00 0.00 -2.25; Nb 2.71 0.94 -2.22; Nb 0.01 -2.87 -2.22; Nb -2.71 -0.94 -2.22; Nb -0.02 2.87 -2.22; Nb -1.38 0.98 0.08; Nb 1.38 -0.98 0.08; Nb 1.37 -0.97 -4.63; Nb -1.37 0.97 -4.63; Nb 1.30 1.84 -0.01; Nb -1.30 -1.84 -0.01; Nb 2.65 -1.87 -2.23; Nb -2.65 1.87 -2.23; Nb 1.33 1.88 -4.55; Nb -1.33 -1.88 -4.55"}}, {"site_under_the_outermost_atoms_Å": 4.6, "the_guest_lies": "in the site", "formation_energy_eV": {"rev-vdW-DF2": 0.83, "RPBE": 0.78, "BEEF-vdW": 0.81, "r²SCAN+rVV10": 0.83, "range": "0.05 eV, 6% of their mean size", "signs": "agree"}, "in_rev-vdW-DF2": {"move_off_the_site_Å": 0.04, "height_over_the_clean_face's_outermost_atoms_Å": -4.54, "nearest_neighbours_Å": {"Nb": [2.91, 2.91, 2.91, 2.91, 2.91, 2.91, 2.92, 2.92, 3.24, 3.24, 3.27, 3.27, 3.29, 3.3]}, "bader_charge_e": 1.41, "largest_move_of_a_film_atom_Å": 0.09, "it_and_its_neighbours_Å": "Mg 0.00 0.00 -4.54; Nb 2.74 0.96 -4.56; Nb 0.00 2.91 -4.56; Nb 0.00 -2.91 -4.56; Nb -2.74 -0.96 -4.56; Nb -1.36 0.96 -2.15; Nb 1.36 -0.96 -2.16; Nb 1.36 -0.96 -6.94; Nb -1.36 0.96 -6.94; Nb 2.64 -1.87 -4.56; Nb -2.64 1.87 -4.56; Nb 1.34 1.89 -2.23; Nb -1.34 -1.89 -2.23; Nb -1.34 -1.89 -6.89; Nb 1.34 1.89 -6.89"}}], "run_times": ["rev-vdW-DF2 single points on a crystal at several volumes in VASP, 2 runs (1 to 2 atoms): 382 to 495 s each on 16 vCPUs (AMD EPYC).", "RPBE single points on a crystal at several volumes in VASP, 2 runs (1 to 2 atoms): 25 to 32 s each on 16 vCPUs (AMD EPYC, Intel Xeon).", "BEEF-vdW single points on a crystal at several volumes in VASP, 2 runs (1 to 2 atoms): 380 to 449 s each on 16 vCPUs (AMD EPYC).", "r²SCAN+rVV10 single points on a crystal at several volumes in VASP, 2 runs (1 to 2 atoms): 96 to 168 s each on 16 vCPUs (AMD EPYC).", "a search with the learned potential PET-MAD, 4 runs (48 atoms): 42 to 98 s each on 16 vCPUs (AMD EPYC).", "rev-vdW-DF2 relaxation of a slab in VASP, with the learned potential PET-MAD choosing the steps, 5 runs (48 atoms): 1,000 to 2,964 s each on 16 vCPUs (AMD EPYC, Intel Xeon).", "rev-vdW-DF2 single point on a slab in VASP, with Bader's charges by critic2, 4 runs (48 atoms): 484 to 1,199 s each on 16 vCPUs (AMD EPYC, Intel Xeon).", "RPBE, BEEF-vdW and r²SCAN+rVV10 single points on a slab in VASP, 4 runs (48 atoms): 2,982 to 6,573 s each on 16 vCPUs (AMD EPYC, Intel Xeon).", "rev-vdW-DF2 test for spin in VASP, 4 runs (48 atoms): 1,731 to 2,121 s each on 16 vCPUs (AMD EPYC)."]}